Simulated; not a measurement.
{"property": "core-level binding energies and their shifts (XPS)", "surface": "bare C54-TiSi₂(001)", "species": "Br (bromine atom), adsorbed whole. It is bonded to 2 Ti of the surface. Within the slab 2 Si–Ti and 1 Si–Si bonds opened and 1 Si–Ti and 1 Si–Si bonds formed.", "structure_from": "r²SCAN+rVV10 in our DFT code relaxed it, after a search with a learned potential. It's the lowest structure found in which the adsorbate stays whole, and its reactions, which may lead lower, weren't searched for. In that functional it lies at -3.92 eV from the clean slab and the free adsorbate.", "series": ["Core levels after adsorption of single atoms on bare C54-TiSi₂(001), changing the element", "Core levels after adsorption of Br on bare silicides and aluminides, changing the compound"], "slab": "The slab was cut from the bulk crystal, with 4 atomic layers. The lowest 2 are held at the bulk's places. Here its cell has 32 Ti, 64 Si and Br in all, on 1.57 nm², which makes 0.64 of the added species per nm². This four-layer slab takes a slight (2×1) distortion, which is calculated and not a measured one. The clean face is metastable, as a rearranged form of a slab of 96 atoms lies about 1.1 eV lower in r²SCAN+rVV10.", "definition": "A binding energy is the energy that takes one electron out of that atom's core shell, with the other electrons relaxed and the nuclei held, as in the main line of an X-ray photoelectron spectrum (XPS). It counts from the Fermi level. For a shift from a gas, the clean face's work function is added. A shift is this line less the other, so that a positive one is a higher binding energy. Its initial-state part is the change in the depth of the shell's Kohn–Sham level without a hole, and its final-state part is the rest, which is negative where the hole is better screened. Satellites, multiplets and vibrations are left out.", "method": "Plane-wave PAW DFT in VASP 6.6.1, in r²SCAN, RPBE and PBEsol, all on that one structure, with a cutoff of 450 eV, real-space projectors, Gaussian smearing of 0.15 eV, a Γ-centred 3×3 mesh, and the Coulomb kernel cut off across the vacuum. The PAW files are Ti_sv, Si_GW and Br_GW. Each energy is the difference of two self-consistent total energies, with and without the hole (ΔSCF). The hole is spherical and has no spin, and the rest of the core is frozen. The runs have no spin. The electron goes to the Fermi level. Our own classical correction, for a charge and its mirror image with the calculated dipole, takes out the repulsion of the hole's periodic images. Charges are Bader's, from critic2, and count the hole's own. They're only a rough guide to a shift, since a hole makes its atom's basin swell, and the border between two atoms of one element moves easily. So a species' gain of Bader electrons overstates what the hole draws from the slab, most of all where its atom is bonded to the surface. A bond here is a distance within about 0.4 Å of the sum of two covalent radii.", "scale": "The calculation gives only differences, so each functional is made to match one measured line of each element, which no shift depends on: Br 3d5/2 at 77.36 eV in HBr gas (as given by Beach, 1985); Ti 2p3/2 at 453.8 eV from the Fermi level in titanium (as given by the X-Ray Data Booklet); Si 2p3/2 at 107.1 eV in SiH4 gas (our estimate from the 107.3 eV that Ozaki et al., 2016 give for Si 2p, which we take for the doublet's centre).", "known_errors": "Our lab check was on faces of metals, clean and with atoms or small molecules. r²SCAN missed 19 measured shifts of the substrate's own top atoms by 0.07 eV on average, or 20% of their mean size (RPBE by 0.06 eV and PBEsol by 0.06 eV), and by 0.1 at most, and had the right sign in 15 of the 15 of 0.2 eV or more. It missed 34 binding energies by 0.20 eV on average, or 0.05% (RPBE by 0.26 eV and PBEsol by 0.27 eV), and by 0.7 at most. In a change of those from one species or surface to another it missed by 0.29 eV, or 23% of the changes' mean size. That met our own marks. It had no case like this one, with such a species on this sort of substrate, so these values' errors may be larger. The scale of Ti is set in a metallic crystal, and carries over to other materials less well. On such scales r²SCAN's binding energies of gases were off from measurements by -0.1 to +0.1 eV for Sn, -1.2 to -0.3 eV for Ti, -1.1 to -0.3 eV for Cr, +0.3 to +0.4 eV for Fe and +0.2 to +0.9 eV for Co (at most 0.3%), and no other element was tested. A distance between such a line and another element's has that error too, and shifts between like compounds should be surer. On the molecules by which we chose the PAW files, r²SCAN's shifts differed on average from those of all-electron PySCF, whose whole core relaxes, by 0.08 eV for Br (3%; 4 molecules; 0.01 eV in the final-state part alone), 0.09 eV for Ti (3%; 3 molecules; 0.10 eV in the final-state part alone) and 0.18 eV for Si (7%; 6 molecules; 0.11 eV in the final-state part alone). In tests on Al, Cu or Ru, a line moved by 0.02 eV on average and 0.07 at most with the holes twice as far apart, at the same coverage (6 holes, in PBEsol); by 0.01 eV on average and 0.02 at most with a finer k-mesh (6 holes, in PBEsol); by 0.04 eV on average and 0.14 at most with a cutoff of 600 eV and exact projectors (6 holes, in r²SCAN). At the top of a tall species the holes' distance moved one by 0.11 eV. No thicker slab of a metal was tested. No shift of a surface species from a free molecule was checked against measurements, and such a one also has the error of the face's vacuum level. The lines are for this coverage, and include the field of the species in the other cells. In three PBEsol tests outside metals, a quarter of the coverage moved a line by 0.14 to 0.37 eV, or 14 to 27% of the species' change to the vacuum level. A line also depends on its structure: bonds 0.02 Å shorter moved one molecule's Hf 4f by 0.22 eV.", "doubts_on_the_structure": ["Its slab is in a rearranged form, 0.4 eV below that of the clean face whose lines are given here, and its energy counts from that lower one."], "substrate": {"about": "Its own lines are of a hole in a supercell of 108 atoms of the bulk crystal, at the slab's calculated lattice. The scales' crystals have lattices of their own, so even a pure metal's line can differ a little from the one that sets its scale.", "binding_energy_eV": {"Ti 2p3/2": {"r²SCAN": 453.35, "RPBE": 453.39, "PBEsol": 453.36}, "Si 2p3/2": {"r²SCAN": 98.97, "RPBE": 99.08, "PBEsol": 99.16}}, "clean_face's_work_function_eV": {"r²SCAN": 3.76, "RPBE": 3.66, "PBEsol": 3.84}, "work_function_with_the_species_in_r²SCAN_eV": 4.3}, "lines": [{"line": "Br 3d5/2", "atom": "Br1", "which_is": "Br, bonded to 2 Ti of the surface", "atoms_like_it_with_itself": 1, "bond_lengths_ang": {"surface Ti": [2.65, 2.77]}, "height_over_the_clean_face's_outermost_heavy_atom_ang": 2.1, "binding_energy_eV": {"r²SCAN": 69.1, "RPBE": 69.16, "PBEsol": 69.16}, "shifts": [{"from": "free HBr's Br bonded to H", "eV": {"r²SCAN": -4.5, "RPBE": -4.54, "PBEsol": -4.35}, "initial-state_part_in_r²SCAN_eV": -0.81, "final-state_part_in_r²SCAN_eV": -3.69}], "in_r²SCAN": {"bader_charge_without_and_with_the_hole_e": [-0.65, -0.05], "species'_gain_of_bader_electrons_with_the_hole": 0.4, "correction_for_the_hole's_images_already_included_eV": -0.01}}, {"line": "Ti 2p3/2", "atom": "Ti2", "which_is": "surface Ti bonded to 7 Si, and to Br of the species", "atoms_like_it_with_itself": 1, "bond_lengths_ang": {"Si": "2.59 to 2.83", "species Br": [2.77]}, "height_over_the_clean_face's_outermost_heavy_atom_ang": 0.0, "binding_energy_eV": {"r²SCAN": 454.01, "RPBE": 453.99, "PBEsol": 453.96}, "shifts": [{"from": "the substrate's own line", "eV": {"r²SCAN": 0.66, "RPBE": 0.6, "PBEsol": 0.6}, "initial-state_part_in_r²SCAN_eV": 1.02, "final-state_part_in_r²SCAN_eV": -0.36}], "in_r²SCAN": {"bader_charge_without_and_with_the_hole_e": [1.29, 0.89], "correction_for_the_hole's_images_already_included_eV": 0.0}}, {"line": "Ti 2p3/2", "atom": "Ti3", "which_is": "surface Ti bonded to 5 Si, and to Br of the species", "atoms_like_it_with_itself": 1, "bond_lengths_ang": {"Si": [2.6, 2.65, 2.66, 2.67, 2.77], "species Br": [2.65]}, "height_over_the_clean_face's_outermost_heavy_atom_ang": 0.1, "binding_energy_eV": {"r²SCAN": 454.18, "RPBE": 454.15, "PBEsol": 454.12}, "shifts": [{"from": "the substrate's own line", "eV": {"r²SCAN": 0.83, "RPBE": 0.76, "PBEsol": 0.76}, "initial-state_part_in_r²SCAN_eV": 1.19, "final-state_part_in_r²SCAN_eV": -0.36}], "in_r²SCAN": {"bader_charge_without_and_with_the_hole_e": [1.26, 0.85], "correction_for_the_hole's_images_already_included_eV": 0.0}}], "agreement_of_the_functionals": {"shifts_whose_sign_they_agree_on": 3, "shifts_whose_sign_they_disagree_on": 0, "their_mean_span": "0.11 eV, or 5% of the shifts' mean size"}, "clean_face's_top_atoms'_binding_energies_in_r²SCAN_eV": ["Ti bonded to 8 Si, 0.1 Å deep: 453.74", "Ti bonded to 10 Si, 2.2 Å deep: 453.35", "Ti bonded to 10 Si, 2.1 Å deep: 453.68"], "structure": {"about": "In Å, with z along the outward normal. The atoms with lines are numbered, and the rest of the species and the slab's nearest atoms follow.", "cell_ang": [[12.547, 0.0, 0.0], [-1.763, 12.492, 0.0], [0.0, 0.0, 19.0]], "atoms": ["Br1 0.00 0.00 0.00", "Ti2 1.57 0.95 -2.08", "Ti3 -0.72 -1.56 -2.03", "Si 1.94 -1.61 -2.32", "Si 1.16 2.28 -4.27", "Si 0.33 -2.41 -4.24", "Si 2.13 -0.31 -4.32", "Si -3.09 -2.74 -2.19", "Si -1.39 -4.00 -1.21", "Si 4.25 0.68 -1.99", "Si 0.66 3.52 -2.14", "Si 3.39 3.02 -2.13", "Si -2.31 -1.75 -4.28", "Si -1.18 1.52 -2.35", "Ti -0.52 0.16 -4.33", "Ti 0.98 -3.94 -2.20", "Ti 3.88 1.77 -4.32"]}, "run_times": ["the ground state of a slab in VASP, in PBEsol and then RPBE and then r²SCAN (97 atoms): 2,050 s on 16 vCPUs (Intel Xeon).", "a core hole of a slab in VASP, in PBEsol and then RPBE and then r²SCAN, 3 runs (97 atoms): 2,142 to 3,814 s each on 16 vCPUs (Intel Xeon)."]}